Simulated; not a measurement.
{"formula": "Rb2HgMnBr6", "space_group": "C2/m", "property": "magnetic ground state among collinear orders", "method": {"name": "r²SCAN+U+rVV10 (U = 1.7 eV on Mn)", "program": "dft", "known_error": "On oxides and halides with a U in our tests, it told rightly whether a magnet has a net moment or is an antiferromagnet in 158 of 184, missed measured ordered moments by 0.3 μB on average, and gave an order to 10 of 11 that really have none. Its competing phases and elements may have used any of our builds. Put on one zero, their energies agreed within 0.13 meV per atom in nine of ten, but about one magnetic run in fifty ended in another state."}, "notes": ["The moments are spins alone, and a site's is that within a sphere whose radius is about 0.4 of its atom's shortest bond.", "The values with spin–orbit coupling rest on a further run, with no atom moved and the spins started along c. All the others leave it out.", "The crystal's structure is within 0.1 Å of space group I4/m.", "In our tests on five chlorides and bromides, the gap in r²SCAN with a U was up to 1.5 eV too narrow."], "caution": "Some of these results are doubtful; see the notes after them.", "values": {"magnetic_order": "antiferromagnetic", "kind_of_order_is_decided_in_this_method": true, "net_moment_μB_per_formula_unit": 0.0, "site_moments_μB": {"Mn": [4.51, -4.51]}, "with_spin_orbit": {"sizes_of_spin_moments_μB": {"Mn": 4.51}}, "without_it_on_the_same_k_points": {"sizes_of_spin_moments_μB": {"Mn": 4.51}}, "list_of_orders": [{"order": "the ground state's order (spins opposed in all of the Mn–Mn pairs at 7.45 Å and half at 7.71 Å)", "energy_meV_per_magnetic_atom": -19.8}, {"order": "spins opposed in none of the Mn–Mn pairs at 7.45 Å and all at 7.71 Å", "energy_meV_per_magnetic_atom": -15.2}, {"order": "spins opposed in half of the Mn–Mn pairs at 7.45 Å and half at 7.71 Å", "energy_meV_per_magnetic_atom": -12.4}, {"order": "parallel spins", "energy_meV_per_magnetic_atom": 0}]}, "structure": {"cell": {"a": 10.512, "b": 11.259, "c": 7.44, "beta": 134.82}, "sites": [["Rb", "4g", 0, 0.25, 0], ["Hg", "2c", 0, 0, 0.5], ["Mn", "2d", 0, 0.5, 0.5], ["Br", "4h", 0, 0.2608, 0.5], ["Br", "4i", 0.1947, 0, 0.3825], ["Br", "4i", 0.3133, 0, 0.0097]], "relaxed_in": "r²SCAN+U+rVV10 (U = 1.7 eV on Mn)", "starting_structure": "a calculated one from the Alexandria database"}, "ground_state": {"method": "r²SCAN+U+rVV10", "program": "dft", "energy_above_hull_meV_per_atom": 30}, "notes_on_the_results": {"notes": ["By their coarse meshes of k-points, the list's energies can be several meV off.", "The crystal's relaxation began in space group P-1 with 10 atoms in the primitive cell, and ended within 0.03 Å of the higher symmetry of space group C2/m.", "Spins are opposed in all of the Mn–Mn pairs at 7.44 Å and in all at 7.46 Å. With its spins parallel, the net moment is 5.00 μB per formula unit, which counts the spin outside the spheres too.", "This is the lowest state found from eight collinear starts. The list's distances and energies, per Mn, are from rougher runs with fewer k-points, on the structure relaxed from parallel spins. With the two compared states relaxed and with the full k-points, this state lies 20 meV per Mn below parallel spins."]}}